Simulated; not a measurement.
{"formula": "LaPt2InSi", "space_group": "P4/nmm", "property": "Bader charges", "method": {"name": "r²SCAN, with Bader's analysis of the density", "program": "our DFT code", "known_error": "In our tests on over 100 crystals, our DFT code's and VASP's mean charges of an element differed by 0.01 e in the median, and by about 0.3 e at most, in perchlorates, where our DFT code's match a calculation with all the electrons."}, "notes": ["Sites are numbered by element in the order of the structure's list, and are given only where an element's atoms differ by 0.05 e or more.", "A Bader charge is not an oxidation state: in a salt it's usually smaller, and in an alloy it also counts how the atoms share the space.", "Our own script averages the atoms' charges, and gives any maximum of the density on a bond between two like atoms of a non-metal or metalloid to those atoms.", "Electrons between the atoms, as in an electride, count as an atom's unless the density has a maximum there.", "The values leave out spin–orbit coupling."], "values": {"mean_charges_e": {"La": 1.69, "Pt": -1.46, "In": 0.3, "Si": 0.93}, "charges_of_unlike_sites_e": {"Pt1": -1.26, "Pt2": -1.66}, "mean_basin_volumes_Å3": {"La": 20.8, "Pt": 24.5, "In": 19.8, "Si": 11.8}}, "structure": {"origin_choice": 2, "cell": {"a": 4.339, "c": 10.764}, "sites": [["La", "2c", 0.25, 0.25, 0.2361], ["Pt", "2a", 0.75, 0.25, 0], ["Pt", "2c", 0.25, 0.25, 0.6671], ["In", "2b", 0.75, 0.25, 0.5], ["Si", "2c", 0.25, 0.25, 0.886]], "relaxed_in": "r²SCAN", "starting_structure": "a calculated one from the Open Quantum Materials Database"}, "ground_state": {"method": "r²SCAN", "program": "our DFT code", "energy_above_hull_meV_per_atom": 0, "magnetic_order": "none"}, "run_times": {"this_property": ["Our DFT code, r²SCAN single point with Bader charges (10 atoms, 432 k-points): 30 s on 4 vCPUs (AMD EPYC)."]}}